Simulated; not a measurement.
{"formula": "MnCuAl", "space_group": "P4/nmm", "property": "plasma frequency and Fermi velocity", "method": {"name": "r²SCAN", "program": "The DFT code and BoltzTraP2 26.3.1", "known_error": "In our tests on 28 metals, its plasma frequencies missed the measured ones by 13% in the median and were mostly too high, most of all in the magnets Fe and FeSn, at 1.7 and 2.6 times the measured."}, "notes": ["BoltzTraP2 interpolated the bands from 816 irreducible k-points. The sums over the Fermi surface are at 300 K, without spin–orbit coupling. The plasma frequency is Drude's, unscreened. All electrons are taken to have one mean free path λ, which isn't calculated. Correlations that make electrons heavier are left out.", "These are the figures of the magnetic order that is given, and can change much with that order.", "The remaining notes are on the crystal's structure and ground state.", "r²SCAN can give a metal moments that are too large, or that the real one lacks, and can choose the wrong order.", "r²SCAN's large moments on Mn made several metals' volumes over 5% too large in our tests."], "structure": {"origin_choice": 2, "cell": {"a": 2.927, "c": 9.182}, "sites": [["Mn", "2c", 0.25, 0.25, 0.0846], ["Cu", "2c", 0.25, 0.25, 0.4246], ["Al", "2c", 0.25, 0.25, 0.735]], "relaxed_in": "r²SCAN", "starting_structure": "a calculated one from the Alexandria database"}, "values": {"plasma_frequency_eV": 4.41, "rms_fermi_velocity_1e5_m_per_s": 5.2, "resistivity_times_mean_free_path_1e-16_ohm_m2": 13.9, "lowest_plasma_frequency_eV": 3.47, "highest_plasma_frequency_eV": 4.82, "resistivity_times_mean_free_path_along_best_axis_1e-16_ohm_m2": 12.0, "resistivity_times_mean_free_path_along_worst_axis_1e-16_ohm_m2": 20.3}, "ground_state": {"method": "r²SCAN", "program": "dft", "energy_above_hull_meV_per_atom": 68, "magnetic_order": "antiferromagnetic"}, "notes_on_the_results": {"notes": ["The plasma frequency is 4.82 eV in the ab plane and 3.47 along c, with a root mean square of 4.41. On their own k-mesh, these sums have 0.36 states per eV and atom at the Fermi level.", "The resistivity times λ is 12.0 × 10⁻¹⁶ Ω m² in the ab plane and 20.3 along c, with a harmonic mean of 13.9."]}, "run_times": {"this_property": ["r²SCAN single point with band energies, 8 runs (12 atoms, 648 k-points, spin-polarised): from 18 s (bands at 63 k-points) to 39 s (bands at 320 k-points) on 16 vCPUs (AMD EPYC), summing to 4.3 min.", "BoltzTraP2, band interpolation and Boltzmann transport, 4 runs (12 atoms, 16 bands): from 14 s (63 irreducible k-points) to 33 s (816 irreducible k-points) on 4 vCPUs (AMD EPYC), summing to 91 s.", "Together these used 75 vCPU-minutes."]}}